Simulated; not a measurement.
{"formula": "NaNdCu2F8", "space_group": "I422", "property": "refractive index and optical absorption", "method": {"name": "r²SCAN by independent particles, moved to HSE06's gap, without excitons, local fields, phonons or spin–orbit coupling", "program": "our DFT code", "known_error": "We have no test on magnets or with 4f electrons held in the core, and in our tests on 54 other crystals with direct gaps over 1.2 eV, it missed the refractive index measured below the gap by 3% on average."}, "notes": ["The onsets share the error of HSE06's gap. In our tests on 44 magnetic insulators of 3d metals, HSE06 missed the measured gap, mostly an edge of absorption, by 0.7 eV on average, and was usually too wide.", "The remaining notes are on the crystal's structure and ground state.", "Nd is calculated as trivalent, with its 4f electrons held in the core, so their moment and levels are left out. Its PAW file is pslibrary's, regenerated with an added f projector that was set by agreement with VASP.", "r²SCAN can choose the wrong magnetic order, or give one to a crystal that really has none."], "caution": "Some of these results are doubtful; see the notes after them.", "values": {"refractive_index_at_long_wavelengths": 1.49, "electronic_permittivity": 2.21, "refractive_index_at_589_nm": 1.5, "refractive_index_at_589_nm_by_polarisation": {"across c": 1.49, "along c": 1.51}, "birefringence_at_long_wavelengths": 0.024, "birefringence_at_589_nm": 0.026, "abbe_number": 82, "onset_of_direct_absorption_at_1_per_μm_eV": 5.66, "onset_above_band_gap_eV": 0.08, "onset_of_direct_absorption_at_10_per_μm_eV": 5.88, "direct_absorption_at_589_nm_per_μm": 0, "efficiency_of_an_ideal_solar_cell_0.5_μm_thick_by_direct_absorption_percent": 0.0}, "structure": {"cell": {"a": 5.451, "c": 10.431}, "sites": [["Na", "2a", 0, 0, 0], ["Nd", "2b", 0, 0, 0.5], ["Cu", "4d", 0, 0.5, 0.25], ["F", "16k", 0.1723, 0.3199, 0.6239]], "relaxed_in": "r²SCAN", "starting_structure": "a calculated one, made by putting other elements into a structure from the Materials Project or the Crystallography Open Database and relaxing it with the learned potential PET-OMat"}, "ground_state": {"method": "r²SCAN", "program": "our DFT code", "energy_above_hull_meV_per_atom": 4, "magnetic_order_without_4f_moments": "antiferromagnetic"}, "notes_on_the_results": {"notes": ["Every transition is moved up by 3.21 eV, which makes the least direct gap 5.65 eV, as in HSE06. The band gap in HSE06 is 5.58 eV, and without phonons nothing is absorbed between the two.", "The transition across r²SCAN's least direct gap is forbidden or nearly so: its Kane energy 2|p|²/m is under 0.01 eV. No transition at that point up to 3.0 eV higher has a mean Kane energy of 1 eV.", "Some polarisation reaches 1 per μm at 5.65 eV, and at 5.85 eV all of them do, a spread of 0.20 eV. By axis, it is first reached at 5.85 eV across c and 5.65 eV along c. In between, the strongest absorption falls back to 0.01 per μm, at 5.80 eV.", "Up to 13 eV, the mean ε₂, smoothed by 0.1 eV, has 5 peaks, of which the lowest in energy and the most prominent are 0.37 at 5.9 eV, 0.78 at 8.1 eV, 1.3 at 8.7 eV and 1.2 at 9.4 eV.", "The shift exceeds the gap that it corrects, so the strength of the absorption near the edge is uncertain. Where that absorption is strong, the index is uncertain too, even at long wavelengths. In a magnet one shift for all transitions is crude, and those within an ion's own shell, which colour many such crystals, are missing. The 4f electrons of Nd are held in the core, so every transition from or to them is missing, and the real crystal can absorb light below these onsets.", "The remaining notes are on the crystal's structure and ground state.", "Without a U, the gap in r²SCAN of a compound with moments on an open d shell can be several times too narrow."]}, "run_times": {"this_property": ["Our DFT code, HSE06 single point with band energies (24 atoms, 32 k-points, bands at 1 k-point, spin-polarised): 1.9 min on 16 vCPUs (AMD EPYC).", "Our DFT code, r²SCAN single point with independent-particle optics (24 atoms, 128 k-points, 193 bands, k·p interpolation between the k-points, spin-polarised): 1.8 min on 16 vCPUs (Intel Xeon).", "Our DFT code, r²SCAN single point with independent-particle optics (24 atoms, 128 k-points, 1 k-point for the optics, 44 empty bands, spin-polarised): 43 s on 16 vCPUs (Intel Xeon).", "Together these used 71 vCPU-minutes."]}}